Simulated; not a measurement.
{"formula": "FeCo2Ir", "space_group": "P4/mmm", "property": "electric field gradients and quadrupole couplings", "method": {"name": "r²SCAN", "program": "dft", "known_error": "These runs use the DFT code's usual PAW data, as the ground state did."}, "notes": ["The gradients are for atoms at rest. Vzz is the tensor's principal value of largest size. A coupling is the size of eQVzz/h, for the isotope's tabulated quadrupole moment Q (Stone, IAEA, INDC(NDS)-0833, 2021).", "Spin–orbit coupling is left out, which can move the gradients at and beside Ir. In our tests it moved some heavy elements' by next to nothing, and Bi's in Bi₂Se₃ by over half.", "The gradients are those of the magnetic state, whose order, uneven filling of the orbitals or slight distortion can give a site a gradient or an asymmetry that the structure's symmetry forbids. Where it makes a site's atoms differ, the largest is given. An NQR line leaves out the hyperfine field of that order, which would split it.", "The remaining notes are on the crystal's structure and ground state.", "r²SCAN puts the magnetic metals Cr, Fe and Co too low in energy beside many of their compounds, so one that has been made can seem unstable, most of all where that element is among its competing phases.", "The magnetic orders were compared without spin–orbit coupling, which is strong on Ir, and can change which is lowest.", "r²SCAN can give a metal moments that are too large, or that the real one lacks, and can choose the wrong order."], "caution": "Some of these results are doubtful; see the notes after them.", "structure": {"cell": {"a": 3.639, "c": 3.715}, "sites": [["Fe", "1a", 0, 0, 0], ["Co", "2e", 0, 0.5, 0.5], ["Ir", "1c", 0.5, 0.5, 0]], "relaxed_in": "r²SCAN", "starting_structure": "a calculated one from the Alexandria database"}, "values": {"sites": {"Fe": {"Vzz_1e21_V_per_m2": 2.26, "asymmetry": 0.0}, "Co": {"Vzz_1e21_V_per_m2": 2.95, "asymmetry": 0.62, "isotope": "59Co", "quadrupole_coupling_size_MHz": 30.0, "highest_NQR_line_MHz": 6.16}, "Ir": {"Vzz_1e21_V_per_m2": -0.54, "asymmetry": 0.0, "Vzz_axis": "along c", "isotope": "191Ir", "quadrupole_coupling_size_MHz": 10.6, "highest_NQR_line_MHz": 5.29}}}, "ground_state": {"method": "r²SCAN", "program": "dft", "energy_above_hull_meV_per_atom": 86, "magnetic_order": "ferromagnetic"}, "notes_on_the_results": {"notes": ["At Ir, a coarser mesh of k-points changes the gradient by 12%.", "By Löwdin's projections in the DFT code, Ir's d orbitals hold 8.19 electrons, and dxy + dx²−y² − (dxz + dyz)/2 − dz² is +0.03, with z along the axis of Vzz. These counts move charge from anions to cations, so they compare only between sites with like neighbours, and to about 0.03 electron. A positive imbalance makes Vzz more positive, but uneven p orbitals, which aren't counted, often outweigh it.", "The gradient at Ir is less sure than the known error says.", "At Fe and Co, a coarser mesh of k-points may change the gradient by up to a quarter, or by 0.04 × 10²¹ V/m² where it is small."]}, "run_times": {"this_property": ["r²SCAN single point with electric field gradients (4 atoms, 20,328 k-points, spin-polarised): 62 s on 16 vCPUs (Intel Xeon).", "r²SCAN single point with electric field gradients on a coarser k-mesh as a check (4 atoms, 7,680 k-points, spin-polarised): 1.8 min on 4 vCPUs (Intel Xeon).", "r²SCAN single point (4 atoms, 4,056 k-points, spin-polarised): 2.2 min on 4 vCPUs (Intel Xeon).", "Together these used 33 vCPU-minutes."]}}